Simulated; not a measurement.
{"formula": "Ba2Zn7F18", "space_group": "P-1", "property": "Seebeck coefficient against doping and temperature", "of": {"carriers": "holes"}, "method": {"name": "Boltzmann equation at a constant relaxation time, on HSE06's bands with spin–orbit coupling, as our own script fitted them to its levels and r²SCAN's", "program": "The DFT code and BoltzTraP2 26.3.1", "known_error": "In our only tests with gaps over 1 eV in r²SCAN, on three oxides and TiCoSb, whose gaps reach 2.2 eV, it fell short of all 14 measured coefficients, typically by a third."}, "notes": ["BoltzTraP2 interpolated the bands from 202 k-points that symmetry leaves distinct, and misses further points near the edges by about 2 meV.", "Each mass is that of one parabolic band with as many holes and the same conductivity or Seebeck coefficient.", "The values without an axis are for grains of all orientations side by side. In so low a symmetry the axes are the conductivity's principal ones, which are found anew at each doping and temperature.", "While one sign of carrier conducts, the coefficient depends on how the relaxation time changes with energy, and not on its length. The second set of values has scattering in proportion to the density of states, which in doped crystals missed measurements by more, nearly always falling short, and sometimes had the wrong sign.", "Doping only moves the Fermi level in the static crystal's bands, which is crude at 10²¹ per cm³. Phonon drag and polarons are left out, and whether the crystal can be so doped or so heated isn't calculated.", "The remaining notes are on the crystal's structure and ground state.", "The gap of a halide in r²SCAN is typically 25 to 35% too narrow, by our tests."], "caution": "Some of these results are doubtful; see the notes after them.", "values": {"net_doping_per_cm3": [1e+18, 1e+19, 1e+20, 1e+21], "seebeck_coefficient_microvolt_per_K": {"300 K": [756, 558, 360, 162], "600 K": [810, 612, 413, 215], "900 K": [843, 645, 446, 248]}, "seebeck_coefficient_with_scattering_by_density_of_states_microvolt_per_K": {"300 K": [729, 531, 333, 141], "600 K": [796, 598, 399, 203], "900 K": [835, 636, 438, 241]}, "seebeck_coefficient_by_axis_microvolt_per_K": {"best conducting": {"300 K": [746, 548, 349, 149], "600 K": [799, 601, 402, 204], "900 K": [835, 636, 438, 240]}, "second": {"300 K": [751, 553, 355, 164], "600 K": [822, 624, 425, 229], "900 K": [852, 654, 455, 256]}, "third": {"300 K": [807, 609, 410, 203], "600 K": [826, 628, 428, 225], "900 K": [853, 655, 456, 257]}}, "conductivity_over_relaxation_time_1e18_per_ohm_m_s": {"300 K": [0.0035, 0.035, 0.35, 3.1], "600 K": [0.0023, 0.023, 0.23, 2.1], "900 K": [0.0017, 0.017, 0.17, 1.6]}, "conductivity_over_relaxation_time_by_axis_1e18_per_ohm_m_s": {"best conducting": {"300 K": [0.0063, 0.063, 0.63, 5.5], "600 K": [0.0038, 0.038, 0.37, 3.4], "900 K": [0.0027, 0.027, 0.26, 2.5]}, "second": {"300 K": [0.0027, 0.026, 0.26, 2.3], "600 K": [0.0018, 0.018, 0.18, 1.7], "900 K": [0.0014, 0.014, 0.14, 1.3]}, "third": {"300 K": [0.0015, 0.015, 0.15, 1.6], "600 K": [0.0013, 0.013, 0.13, 1.2], "900 K": [0.001, 0.01, 0.1, 0.95]}}, "fermi_level_below_the_valence_band_top_eV": {"300 K": [-0.18, -0.12, -0.06, 0.01], "600 K": [-0.41, -0.29, -0.17, -0.04], "900 K": [-0.65, -0.47, -0.29, -0.1]}, "conductivity_mass_in_electron_masses": {"300 K": [8.0, 8.0, 8.1, 9.1], "600 K": [12, 12, 12, 14], "900 K": [17, 17, 17, 18]}, "seebeck_mass_in_electron_masses": {"300 K": [7.7, 7.7, 7.6, 6.8], "600 K": [5.8, 5.8, 5.8, 5.5], "900 K": [5.0, 5.0, 5.0, 4.8]}, "highest_power_factor_over_relaxation_time_1e10_W_per_m_K2_s": {"300 K": 8.4, "600 K": 9.6, "900 K": 9.7}, "doping_at_that_power_factor_per_cm3": {"300 K": 7e+20, "600 K": 1e+21, "900 K": 1e+21}, "seebeck_coefficient_at_that_power_factor_microvolt_per_K": {"300 K": 188, "600 K": 215, "900 K": 248}, "gap_of_these_bands_eV": 6.73}, "structure": {"cell": {"a": 7.015, "b": 7.298, "c": 7.484, "alpha": 94.25, "beta": 92.98, "gamma": 116.28}, "sites": [["Ba", "2i", 0.3152, 0.689, 0.1316], ["Zn", "1a", 0, 0, 0], ["Zn", "2i", 0.1792, 0.3804, 0.6941], ["Zn", "2i", 0.1913, 0.8717, 0.6794], ["Zn", "2i", 0.391, 0.2693, 0.3773], ["F", "2i", 0.0803, 0.283, 0.9299], ["F", "2i", 0.0925, 0.126, 0.263], ["F", "2i", 0.101, 0.6048, 0.7832], ["F", "2i", 0.1107, 0.7736, 0.4244], ["F", "2i", 0.2835, 0.0093, 0.9442], ["F", "2i", 0.2994, 0.1769, 0.6227], ["F", "2i", 0.3194, 0.5119, 0.4726], ["F", "2i", 0.4797, 0.561, 0.8233], ["F", "2i", 0.4982, 0.9264, 0.6838]], "relaxed_in": "r²SCAN", "starting_structure": "a measured one from the Crystallography Open Database"}, "ground_state": {"method": "r²SCAN", "program": "dft", "energy_above_hull_meV_per_atom": 0, "magnetic_order": "none"}, "notes_on_the_results": {"notes": ["The holes are so heavy that they may hop rather than move in bands, which the calculation assumes.", "The bands are r²SCAN's, corrected by a fit to HSE06's own levels at 40 k-points. Near the edges the fit misses a point that is left out of it by about 2 meV, on average.", "The bands have a gap of 6.73 eV, against a gap of 4.98 eV in r²SCAN with spin–orbit coupling.", "Within 0.3 eV of their top, the valence bands have maxima at the zone-boundary point k = (0.5, 0, −0.5) (one valley), at the zone-boundary point k = (0.5, 0, −0.5) (one valley, 0.17 eV lower), at the zone-boundary point k = (0.5, 0, −0.5) (one valley, 0.23 eV lower) and at Γ (one valley, 0.29 eV lower). Here k is in the reciprocal axes of the conventional cell. Valleys with a barrier of under 15 meV between them count as one.", "The highest power factor is sought among the dopings of 10¹⁷ to 10²¹ per cm³ that give the coefficient the carriers' own sign, and leave the Fermi level within 0.5 eV of the gap. At 600 and 900 K it is still rising at one of those limits."]}, "run_times": {"this_property": ["r²SCAN+SOC single point with band energies, 6 runs (27 atoms, 36 k-points): from 29 s (bands at 10 k-points) to 75 s (bands at 61 k-points) on 16 vCPUs (AMD EPYC), summing to 5.4 min.", "Gaussian-process model of a hybrid's correction to the bands, 3 runs: 1 to 2 s each on 4 vCPUs (AMD EPYC), summing to 5 s.", "HSE06+SOC single point with band energies, 5 runs (27 atoms, 18 k-points, bands at 6 k-points, light settings): 1.7 to 1.9 min each on 32 vCPUs (AMD EPYC), summing to 9.1 min.", "BoltzTraP2, band interpolation and Boltzmann transport (27 atoms, 17 bands, 202 irreducible k-points): 7 s on 4 vCPUs (AMD EPYC).", "BoltzTraP2, band interpolation and search for valleys (27 atoms, 17 bands, 202 irreducible k-points): 4 s on 4 vCPUs (AMD EPYC).", "Together these used 6.3 vCPU-hours."]}}